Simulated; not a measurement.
{"formula": "CsPuBr2Cl6", "space_group": "P-1", "property": "refractive index and optical absorption", "method": {"name": "r²SCAN+rVV10 by independent particles, moved to HSE06's gap, without excitons, local fields, phonons or spin–orbit coupling", "program": "dft", "known_error": "We have no test on magnets, and in our tests on 54 other crystals with direct gaps over 1.2 eV, it missed the refractive index measured below the gap by 3% on average."}, "notes": ["Spin–orbit coupling, which is left out, splits a partly filled f shell, and may change the gap and this spectrum markedly.", "The onsets share the error of HSE06's gap. We have no test on such magnets, and in our tests on four magnetic dioxides of actinides HSE06 missed the measured gap by 0.3 eV on average.", "Coordinates of k are in the reciprocal axes of the conventional cell.", "The remaining notes are on the crystal's structure and ground state.", "A partly filled 5f shell has several states in r²SCAN, and a calculation can end in one that is up to 0.1 eV per atom above the lowest, with another gap and another ranking of the magnetic orders.", "r²SCAN puts the filled 5f levels of plutonium too high and the empty ones too low, so the real gap may be much wider than r²SCAN's, as it was by 1.5 to 2 eV in our tests of three dioxides.", "r²SCAN+rVV10 can choose the wrong magnetic order, or give one to a crystal that really has none."], "caution": "Some of these results are doubtful; see the notes after them.", "values": {"refractive_index_at_long_wavelengths": 1.99, "electronic_permittivity": 3.96, "refractive_index_at_589_nm": 2.11, "refractive_index_at_589_nm_by_polarisation": {"at 34° from b": 1.93, "at 46° from a": 2.04, "at 44° from a": 2.34}, "birefringence_at_long_wavelengths": 0.307, "birefringence_at_589_nm": 0.408, "abbe_number": null, "onset_of_direct_absorption_at_1_per_μm_eV": 1.91, "onset_above_band_gap_eV": 0.34, "onset_of_direct_absorption_at_10_per_μm_eV": 2.9, "direct_absorption_at_589_nm_per_μm": 3.1, "efficiency_of_an_ideal_solar_cell_0.5_μm_thick_by_direct_absorption_percent": 18.6}, "structure": {"cell": {"a": 6.084, "b": 7.268, "c": 8.201, "alpha": 77.99, "beta": 77.19, "gamma": 62.3}, "sites": [["Cs", "1a", 0, 0, 0], ["Pu", "1f", 0.5, 0, 0.5], ["Br", "2i", 0.144, 0.4457, 0.0943], ["Cl", "2i", 0.0389, 0.2138, 0.5477], ["Cl", "2i", 0.4871, 0.8747, 0.2395], ["Cl", "2i", 0.4549, 0.6883, 0.6851]], "relaxed_in": "r²SCAN+rVV10", "starting_structure": "a calculated one from the Alexandria database"}, "ground_state": {"method": "r²SCAN+rVV10", "program": "dft", "energy_above_hull_meV_per_atom": 52, "magnetic_order": "ferromagnetic", "kind_of_order_is_decided_in_this_method": false}, "notes_on_the_results": {"notes": ["Every transition is moved up by 1.00 eV, which makes the least direct gap 1.66 eV, as in HSE06. The band gap in HSE06 is 1.56 eV, and without phonons nothing is absorbed between the two.", "The transition across r²SCAN+rVV10's least direct gap, at the zone-boundary point k = (0.5, 0.5, 0.5), is forbidden or nearly so: its Kane energy 2|p|²/m is under 0.01 eV. The first transition at that point whose mean Kane energy is 1 eV or more lies 2.60 eV higher.", "Some polarisation reaches 1 per μm at 1.88 eV, and at 2.20 eV all of them do, a spread of 0.31 eV. The first polarisation lies at 45° from c and the last nearly perpendicular to the bc plane, 60° apart.", "Up to 9 eV, the mean ε₂, smoothed by 0.1 eV, has 6 peaks, of which the lowest in energy and the most prominent are 0.62 at 2.1 eV, 5.1 at 5.1 eV, 2.0 at 7.1 eV and 3.5 at 8.3 eV.", "Light of 589 nm lies above the direct gap, so the index there is the real part of a complex one, which we haven't tested and which can change fast with the wavelength. The mean index rises by 0.0475 from 656 to 486 nm, for an Abbe number of 23.4, which doesn't count, since the crystal absorbs at or near those wavelengths.", "Sunlight (AM1.5G) offers 26.7 mA/cm² above the band gap of 1.56 eV, of which a film 500 nm thick on a mirror, with no reflection at its front, absorbs 16.1 by direct transitions. With only the radiative loss of a perfect absorber with that gap, a film's efficiency would be 18.6%. That is as uncertain as the absorption near the edge.", "The shift exceeds the gap that it corrects, so the strength of the absorption near the edge is uncertain. Where that absorption is strong, the index is uncertain too, even at long wavelengths. In a magnet one shift for all transitions is crude, and those within an ion's own shell, which colour many such crystals, are missing. Local fields, which are strong in a molecule or a molecular ion, would lower the index most along its bonds, and can halve the birefringence. With Pu, spin–orbit coupling could lower the edge by anything from almost nothing to about 1.2 eV, and no value from this spectrum is corrected for that. If p, d or f levels of Pu form a band edge, spin–orbit coupling mixes them, which can brighten a weak or forbidden transition, though not one that parity forbids, and can shrink the spread between polarisations. r²SCAN+rVV10 misplaces the f levels of Pu, so the transitions from or to them are unreliable.", "The remaining notes are on the crystal's structure and ground state.", "The crystal's relaxation moved far from the starting structure.", "The ground state's moments on plutonium are the spins alone, without the orbital moments that spin–orbit coupling brings. The real moments on plutonium, and their order, may be quite different, or they may vanish.", "The magnetic order is undecided, since the lowest states are too close to rank with confidence."]}, "run_times": {"this_property": ["HSE06 single point with band energies, 2 runs (10 atoms, 24 k-points, bands at 5 k-points, spin-polarised): 7.1 to 14 min each on 16 vCPUs (Intel Xeon).", "PBEsol+U single point, 2 runs (10 atoms, 12 k-points, spin-polarised): 20 s to 2.3 min each on 4 vCPUs (Intel Xeon).", "PBEsol+U search for the lowest filling of the orbitals (10 atoms, 12 k-points, spin-polarised, light settings): 2.3 min on 4 vCPUs (Intel Xeon).", "r²SCAN+rVV10 single point with independent-particle optics, 2 runs (10 atoms, 120 k-points, spin-polarised): 2.2 min (1 k-point for the optics, 29 empty bands) and 9.1 min (67 empty bands, k·p interpolation between the k-points) on 16 vCPUs (Intel Xeon).", "Together these used 9.0 vCPU-hours."]}}